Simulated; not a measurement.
{"formula": "FeAl2O4", "space_group": "Fd-3m", "property": "relaxed structure and ground state", "method": {"name": "revPBE", "program": "dft", "in_general": "The crystal is relaxed with density functional theory in a plane-wave PAW code, using revPBE, a GGA functional, with spin. DFT starts from a learned potential's guess (PET-MAD or PET-OMat) where that lies near the starting structure, and from the starting structure too where the guess goes far. A few collinear magnetic orders are tried wherever a moment survives, and the relaxation keeps the starting symmetry unless such an order lowers it. All this is at 0 K, for perfectly ordered crystals, without zero-point energy, spin–orbit coupling, a Hubbard U or long-range dispersion forces.", "caveats": ["The ground state's runs didn't search the filling of the open d or f shell, so a state of lower energy, perhaps with a gap, may have been missed."]}, "caution": "Some of these results are doubtful; see the notes after them.", "structure": {"origin_choice": 2, "cell": {"a": 8.262}, "sites": [["Fe", "8a", 0.125, 0.125, 0.125], ["Al", "16d", 0.5, 0.5, 0.5], ["O", "32e", 0.2651, 0.2651, 0.2651]], "relaxed_in": "revPBE", "starting_structure": "a calculated one from the Materials Project", "before_relaxation": {"space_group": "Fd-3m", "origin_choice": 2, "cell": {"a": 8.127}, "sites": [["Fe", "8a", 0.125, 0.125, 0.125], ["Al", "16d", 0.5, 0.5, 0.5], ["O", "32e", 0.2652, 0.2652, 0.2652]]}}, "values": {"volume_Å3_per_atom": 10.07, "density_g_per_cm3": 4.09, "formation_energy_eV_per_atom": -2.231, "band_gap_eV": 0.0, "magnetic_order": "antiferromagnetic", "net_spin_moment_μB_per_formula_unit": 0.0, "largest_atomic_spin_moment_μB": 3.19}, "notes_on_the_results": {"notes": ["Relaxed FeAl₂O₄: space group Fd-3m, 14 atoms in the primitive cell, 10.07 Å³ per atom, 4.09 g/cm³", "Neighbours: Fe has 4 O at 2.00 Å [FeO₄ tetrahedron]. Al has 6 O at 1.95 Å [AlO₆ octahedron, angles 82 to 98°]. O has 3 Al at 1.95 Å and 1 Fe at 2.00 Å. The shortest Al–Al distance is 2.92 Å, Fe–Al 3.43 Å and Fe–Fe 3.58 Å.", "Formation energy: −2.231 eV per atom, from ferromagnetic bcc Fe (space group Im-3m), fcc Al (space group Fm-3m) and O₂ molecules.", "Magnetism: undecided, since the states that were compared may fill their orbitals differently. The results here are for the one that ends lowest, which is antiferromagnetic, with no net moment. Spins are opposed in all of the Fe–Fe pairs at 3.58 Å. The spins form alternating (100) layers, 2.1 Å apart. The moments within atomic spheres, whose radii are about 0.4 of each atom's shortest bond and so grow with it, are Fe ±3.19, O ±0.06 μB.", "This is the lowest state found from 20 collinear starts. On one structure close to the final one, rougher runs with fewer k-points give the states these energies in meV per Fe, by the share of Fe–Fe pairs that are opposed: this order (all at 3.58 Å and none at 5.80 Å), −26; 3/4 at 3.58 Å and half at 5.80 Å, −24; half at 3.58 Å and all at 5.80 Å, −19.4; half at 3.58 Å and none at 5.80 Å, −15.7; parallel, 0. With each relaxed and with the full k-points, this state lies 26 meV per Fe below parallel spins. The list leaves out further states, from −10.3 up.", "The starting symmetry leaves electrons in a partly filled degenerate level, so strains that split it were tried too, and led to this state. Parallel spins weren't found with it split alike, so the difference between the two isn't a coupling of spins alone, and isn't counted as one.", "That distortion strains the crystal by up to 1.5% and shifts atoms by up to 0.02 Å, which is averaged out in the structure above.", "Band gap (revPBE): none, or under 0.05 eV, as the valence and conduction bands touch or nearly do. The density of states at the Fermi level, averaged over about 0.1 eV, is 0.32 per eV per atom."]}, "run_times": {"this_calculation": ["revPBE single point, 26 runs: from 2 s (14 atoms, 5×5×5 k-mesh, light settings) to 43 s (14 atoms, 9×9×9 k-mesh, spin-polarised) on 4 vCPUs, summing to 5.5 min.", "revPBE single point, 3 runs (28 atoms, 64 k-points, spin-polarised, light settings): 5 to 11 s each on 16 vCPUs, summing to 23 s.", "revPBE relaxation, 5 runs (14 atoms, spin-polarised): from 10 s (600 k-points, 2 steps) to 36 s (7×7×7 k-mesh, 8 steps) on 16 vCPUs (AMD EPYC), summing to 1.9 min.", "revPBE single point with band energies (14 atoms, 600 k-points, bands at 153 k-points, spin-polarised): 28 s on 16 vCPUs (AMD EPYC).", "Together these used 66 vCPU-minutes."]}}